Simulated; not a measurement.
{"material": "A free film of θ (C2/m) Al2O3 with (100) faces, 6 layers of cations thick, in a 2×1 cell, at its crystal's own lattice, with 2 × (H2O taken up) on each face of the cell", "series": ["A free film of θ (C2/m) Al2O3 with (100) faces, 6 layers of cations thick, in a 2×1 cell, at its crystal's own lattice, with n × (H2O taken up) on each face of the cell. What changes is the number n.", "A free film of θ (C2/m) Al2O3 with (100) faces, 6 layers of cations thick, in a 2×1 cell, at its crystal's own lattice, with both faces ended alike. What changes is the ending."], "method": "Plane-wave PAW DFT in VASP 6.6.1, with static nuclei and a 600 eV cutoff, on a neutral periodic film of Al24O40H8 with 14 Å of vacuum and a dipole correction. It was cut from the crystal's r²SCAN+rVV10 structure (indexed on a cell of 11.771, 2.904 and 5.610 Å at 90.0°, 104.0° and 90.0°), with a face of 5.807 × 5.610 Å at 90.0°. Energies are on a 2×2 k-mesh that is shifted off Γ. Levels are on a 2×2 one with Γ, which can miss a band's edge, and so are HSE06's energies, as differences from r²SCAN+rVV10's. One-shot HSE06 is HSE06's energy and levels on r²SCAN+rVV10's orbitals, without self-consistency. There is no vibrational energy, substrate or electrode. The learned potential PET-MAD, with an electrostatic term of ours, relaxed 740 arrangements of a face on 2 cuts of the crystal, with the inside held, and then 64 whole films. It also relaxed 9 starts made from the forms that like films take at another thickness or strain, in a smaller cell or in a like compound. With steps from PET-MAD, r²SCAN+rVV10 relaxed 5 structures, and this is the lowest that keeps the phase. The others ended +0.03, +1.03, +1.03 and +1.08 eV from it. No larger cell was searched, and no other phase unless this film or a like one fell into it. Its cations were cut only as they can be in the face's smallest cell. Every atom was free, with no symmetry. The other functionals' values are single points on that structure and on its crystal's. By our own marks, a film keeps its phase if at most a twentieth of its middle layers' bonds break, as few are new, and as vectors they lie within 0.35 Å of the crystal's on average. A bond that moves by over 1.2 Å counts as broken.", "known_errors": ["r²SCAN+rVV10's adsorption energies of water, with no vibrations, against 10 heats measured on oxides' powders: 39% off on average (our mark is 25%), and 10 are too large in size; the changes between them are 59% off (mark 50%), and 26 of 33 go the right way. This missed our marks.", "r²SCAN+rVV10's adsorption energies of water and ammonia, with no vibrations, against 6 from thermal desorption off single faces of TiO2 and MgO: 24% off on average (our mark is 25%), and 5 are too large in size; the changes between them are 40% off (mark 50%), and 6 of 6 go the right way. This met our marks.", "r²SCAN+rVV10's surface energies with water, against 7 measured on powders: 62% off on average (our mark is 25%), and 0 are too large in size; the changes between them are 92% off (mark 50%), and 13 of 17 go the right way. This missed our marks.", "The crystals' ionisation energies in HSE06, one-shot or self-consistent, against 9 from photoemission on oxides and GaN: 7% off on average (our mark is 10%), and 3 are too large in size; the changes between them are 71% off (mark 50%), and 24 of 27 go the right way. This missed our marks.", "A search with twice the effort, from another seed, found a lower form, by over 0.02 J/m², in 3 of 34 films with an ending or moved ions that keep their phase. The largest gain was 0.09 J/m², or 8% of their mean surface energy.", "The records give the forms so found, but a film with no such start may have missed as much.", "With hydrogen on the faces, the levels depend on which of several nearly tied arrangements is lowest. In 33 of our first 94 watered films with several forms, those within 0.1 eV of each other differed by over 0.5 eV in the vacuum's step, and by up to 1.9 eV, or 30% of an ionisation energy.", "In PBEsol, Quantum ESPRESSO's energies for each area differ from VASP's by 1.1% on average, in 82 of our bare films.", "On average over the 27 of our bare Al2O3 films that had both, one-shot HSE06 differs from self-consistent HSE06 by 0.2% in the energy for each area, +0.06 eV (+0.8%) in the ionisation energy and -0.01 eV (-0.2%) in the gap."], "thickness_at_the_crystal's_density_nm": 1.71, "r²SCAN+rVV10_phase": "Of the 52 bonds that its middle has as cut, it has broken 0, and it has made 0 new. As vectors they lie 0.00 Å from the crystal's. The coordination there is 4.9. So it keeps its phase.", "energies": {"about": "The film's energy over that of its crystal and the gases, for the area of its two faces, so it's their mean. The cell takes up 4 H2O, as free molecules at 0 K.", "surface_energy_J_per_m2": {"r²SCAN+rVV10": -0.125, "r²SCAN": -0.187, "PBEsol": -0.311, "LDA": -0.535, "one-shot HSE06": -0.124}, "the_compound's_usual_phase": "α (corundum, R-3c)", "the_film's_energy_over_that_phase's_crystal_and_the_gases_meV_per_cation": {"r²SCAN+rVV10": 55.7, "r²SCAN": 22.8, "PBEsol": 42.1, "LDA": 37.2, "one-shot HSE06": 24.1}, "its_own_crystal's_part_of_that_meV_per_cation": {"r²SCAN+rVV10": 76.9, "r²SCAN": 54.6, "PBEsol": 94.7, "LDA": 127.8, "one-shot HSE06": 45.1}, "coverage": "6.14 × (H2O taken up) per nm²", "energy_of_the_change_from_the_bare_film_eV": {"for": "each (H2O taken up)", "r²SCAN+rVV10": -1.142, "r²SCAN": -1.001, "PBEsol": -1.058, "LDA": -1.472, "one-shot HSE06": -0.813, "methods_agree_on_the_sign": "yes"}}, "r²SCAN+rVV10_stress": {"about": "The film's stress beyond its crystal's, as the mean of its two faces. It's positive where a face would shrink, and x is along the cell's first axis.", "surface_stress_N_per_m": {"xx": -0.35, "yy": 0.48, "xy": 0.0}}, "levels_eV": {"the_top's_vacuum_over_the_bottom's": {"r²SCAN+rVV10": 0.0, "r²SCAN": 0.0, "PBEsol": 0.0, "LDA": 0.0}, "about_the_edges": "Against the vacuum beside each face. The film's own edges are its last filled and first empty levels, wherever in the film they lie. The crystal's edges are those of the bulk, placed by the mean potential at the middle layers' cations, so they leave out surface states and confinement.", "the_film's_own_edges": {"r²SCAN+rVV10": {"top": {"ionisation_energy": 7.13, "electron_affinity": 1.49}, "bottom": {"ionisation_energy": 7.12, "electron_affinity": 1.49}, "gap": 5.63}, "one-shot HSE06": {"top": {"ionisation_energy": 7.97, "electron_affinity": 1.34}, "bottom": {"ionisation_energy": 7.97, "electron_affinity": 1.34}, "gap": 6.63}}, "the_crystal's_edges": {"r²SCAN+rVV10": {"top": {"ionisation_energy": 7.08, "electron_affinity": 1.52}, "bottom": {"ionisation_energy": 7.08, "electron_affinity": 1.51}, "gap": 5.56}, "one-shot HSE06": {"top": {"ionisation_energy": 7.92, "electron_affinity": 1.35}, "bottom": {"ionisation_energy": 7.92, "electron_affinity": 1.35}, "gap": 6.57}}, "change_in_the_crystal's_ionisation_energy_from_the_bare_film_as_the_faces'_mean": {"r²SCAN+rVV10": 0.05, "one-shot HSE06": 0.04, "methods_agree_on_the_sign": "too close to tell"}}, "r²SCAN+rVV10_structure": {"about": "Coordinations are Hoppe's effective ones, with their weighted bond lengths. An anion's charge is Bader's, with its hydrogens'. A face's anions are those down to 1.2 Å under its outer layer of cations.", "space_group_within_0.05_A": "P1", "its_cut_leaves_two_like_faces": true, "the_crystal": {"coordination": 4.9, "bond_A": 1.85, "bader_charge_e": 2.5, "anions": ["8 O on 3 cations at 1.81 Å, -1.66 e", "4 O on 4 cations at 1.93 Å, -1.68 e"]}, "layers_of_cations_from_the_top": {"coordination": [4.9, 4.9, 4.9, 4.9, 4.9, 4.9], "bond_A": [1.852, 1.85, 1.85, 1.85, 1.85, 1.852], "bader_charge_e": [2.5, 2.5, 2.5, 2.5, 2.5, 2.5]}, "spacings_between_them_A": [2.882, 2.841, 2.87, 2.841, 2.882], "their_changes_from_the_crystal's_percent": [0.5, 0.0, 0.1, 0.0, 0.5], "each_face's_anions_and_any_foreign_ones_inside": {"top": ["1 O on 2 cations at 1.72 Å, -1.59 e", "2 O on 3 cations at 1.83 Å, -1.66 e", "2 O on 4 cations at 1.93 Å, -1.68 e", "1 OH on 1 cation at 1.87 Å, -0.77 e", "1 OH on 2 cations at 1.78 Å, -0.89 e", "1 OH2 on 1 cation at 1.93 Å, -0.07 e"], "bottom": ["1 O on 2 cations at 1.72 Å, -1.59 e", "2 O on 3 cations at 1.83 Å, -1.66 e", "2 O on 4 cations at 1.93 Å, -1.68 e", "1 OH on 1 cation at 1.87 Å, -0.77 e", "1 OH on 2 cations at 1.78 Å, -0.88 e", "1 OH2 on 1 cation at 1.93 Å, -0.07 e"]}, "cell_A": [[5.807, 0.0, 0.0], [0.0, 5.61, 0.0], [0.0, 0.0, 32.3]], "fractional_positions": {"H": "0.5945 0.0199 0.7835; 0.1705 0.9820 0.7766; 0.0012 0.7619 0.7727; 0.4972 0.6769 0.7722; 0.7478 0.5249 0.2278; 0.2518 0.4399 0.2273; 0.4210 0.2197 0.2234; 0.8451 0.1818 0.2165", "O": "0.0119 0.9433 0.7681; 0.4799 0.9370 0.7675; 0.0002 0.4963 0.7636; 0.4993 0.4967 0.7635; 0.7474 0.1886 0.7104; 0.2483 0.1908 0.7091; 0.7515 0.7408 0.7040; 0.2511 0.7400 0.7036; 0.5008 0.9527 0.6500; 0.9993 0.9538 0.6497; 0.0002 0.5003 0.6455; 0.5011 0.4997 0.6454; 0.2509 0.2142 0.5900; 0.7503 0.2143 0.5899; 0.2506 0.7334 0.5869; 0.7506 0.7334 0.5868; 0.0007 0.4472 0.5314; 0.5006 0.4473 0.5313; 0.0008 0.9956 0.5271; 0.5006 0.9956 0.5271; 0.7507 0.2063 0.4729; 0.2508 0.2063 0.4729; 0.7508 0.7546 0.4687; 0.2509 0.7547 0.4686; 0.0009 0.4684 0.4132; 0.5009 0.4685 0.4131; 0.0006 0.9875 0.4101; 0.5012 0.9875 0.4100; 0.7515 0.7020 0.3546; 0.2507 0.7013 0.3546; 0.2498 0.2479 0.3503; 0.7513 0.2490 0.3500; 0.5017 0.4618 0.2964; 0.0021 0.4610 0.2960; 0.4989 0.0110 0.2909; 0.9980 0.0132 0.2896; 0.7500 0.7051 0.2365; 0.2509 0.7055 0.2364; 0.7305 0.2647 0.2325; 0.2624 0.2585 0.2319", "Al": "0.7558 0.4682 0.7340; 0.2437 0.4678 0.7336; 0.4982 0.9791 0.7101; 0.9985 0.9814 0.7088; 0.7500 0.7104 0.6445; 0.2513 0.7097 0.6445; 0.5007 0.2228 0.6204; 0.0005 0.2241 0.6202; 0.0006 0.7243 0.5565; 0.5006 0.7242 0.5564; 0.2508 0.2372 0.5324; 0.7506 0.2373 0.5324; 0.0008 0.9646 0.4676; 0.5009 0.9646 0.4676; 0.7509 0.4778 0.4436; 0.2509 0.4776 0.4435; 0.2509 0.9775 0.3798; 0.7510 0.9789 0.3796; 0.5017 0.4919 0.3555; 0.0004 0.4913 0.3555; 0.2491 0.2204 0.2912; 0.7488 0.2227 0.2899; 0.4943 0.7341 0.2664; 0.0065 0.7336 0.2660"}}, "notes_on_the_results": {"doubts": ["The bare film that its change counts from lies on another cut of the crystal, so that change includes rearranging the film from one cut to the other."]}, "run_times": ["a crystal's r²SCAN+rVV10 relaxation in VASP, with steps from PET-MAD (10 atoms): 394 s on 16 vCPUs (Intel Xeon).", "a search of the faces with the learned potential PET-MAD, 6 runs (30 to 72 atoms): 176 to 583 s each on 16 vCPUs (AMD EPYC, Intel Xeon).", "a film's r²SCAN+rVV10 relaxation in VASP, with steps from PET-MAD (30 atoms): 309 s on 16 vCPUs (AMD EPYC).", "a film's r²SCAN+rVV10 relaxation in VASP, with steps from PET-MAD, 5 runs (72 atoms): 391 to 848 s each on 32 vCPUs (AMD EPYC, Intel Xeon).", "relaxations with the learned potential PET-MAD, 4 runs (30 to 72 atoms): 32 to 92 s each on 8 vCPUs (AMD EPYC, Intel Xeon).", "a film's single points in VASP, in r²SCAN+rVV10, r²SCAN, PBEsol and the LDA, with Bader's charges by critic2 (72 atoms): 561 s on 32 vCPUs (Intel Xeon).", "a film's one-shot HSE06 single point in VASP, after one in r²SCAN+rVV10, 2 runs (30 to 72 atoms): 154 to 1,015 s each on 16 vCPUs (AMD EPYC, Intel Xeon).", "a crystal's single points in VASP, in r²SCAN+rVV10, r²SCAN, PBEsol and the LDA, with Bader's charges by critic2, 2 runs (10 to 20 atoms): 132 to 187 s each on 16 vCPUs (AMD EPYC).", "a crystal's one-shot HSE06 single point in VASP, after one in r²SCAN+rVV10 (20 atoms): 72 s on 16 vCPUs (Intel Xeon).", "a crystal's one-shot HSE06 single point in VASP, after one in r²SCAN+rVV10, 3 runs (10 atoms): 91 to 212 s each on 8 vCPUs (AMD EPYC).", "a crystal's r²SCAN+rVV10 relaxation in VASP, with steps from PET-MAD (10 atoms): 409 s on 8 vCPUs (AMD EPYC).", "a crystal's single points in VASP, in r²SCAN+rVV10, r²SCAN, PBEsol and the LDA, with Bader's charges by critic2, 2 runs (10 atoms): 132 to 185 s each on 8 vCPUs (AMD EPYC).", "a film's single points in VASP, in r²SCAN+rVV10, r²SCAN, PBEsol and the LDA, with Bader's charges by critic2 (30 atoms): 259 s on 16 vCPUs (AMD EPYC).", "a film's HSE06 single point in VASP, after one in r²SCAN+rVV10 (30 atoms): 613 s on 32 vCPUs (AMD EPYC).", "a crystal's HSE06 single point in VASP, after one in r²SCAN+rVV10 (10 atoms): 283 s on 16 vCPUs (AMD EPYC).", "a molecule's r²SCAN+rVV10 relaxation in VASP, and its single points in the other functionals (3 atoms): 457 s on 16 vCPUs (AMD EPYC)."]}